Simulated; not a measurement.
{"formula": "BaLaIr", "space_group": "P-3m1", "property": "plasma frequency and Fermi velocity", "method": {"name": "r²SCAN+rVV10", "program": "The DFT code and BoltzTraP2 26.3.1", "known_error": "In our tests on 28 metals, its plasma frequencies missed the measured ones by 13% in the median and were mostly too high, most of all in the magnets Fe and FeSn, at 1.7 and 2.6 times the measured."}, "notes": ["BoltzTraP2 interpolated the bands from 303 irreducible k-points. The sums over the Fermi surface are at 300 K, without spin–orbit coupling. The plasma frequency is Drude's, unscreened. All electrons are taken to have one mean free path λ, which isn't calculated. Correlations that make electrons heavier are left out."], "structure": {"cell": {"a": 4.621, "c": 12.49}, "sites": [["Ba", "2c", 0, 0, 0.1837], ["La", "2d", "1/3", "2/3", 0.4054], ["Ir", "2d", "1/3", "2/3", 0.6631]], "relaxed_in": "r²SCAN+rVV10", "starting_structure": "a calculated one from the Alexandria database"}, "values": {"plasma_frequency_eV": 2.96, "rms_fermi_velocity_1e5_m_per_s": 4.48, "resistivity_times_mean_free_path_1e-16_ohm_m2": 26.0, "lowest_plasma_frequency_eV": 2.52, "highest_plasma_frequency_eV": 3.16, "resistivity_times_mean_free_path_along_best_axis_1e-16_ohm_m2": 23.3, "resistivity_times_mean_free_path_along_worst_axis_1e-16_ohm_m2": 33.9}, "ground_state": {"method": "r²SCAN+rVV10", "program": "dft", "energy_above_hull_meV_per_atom": 60, "magnetic_order": "none"}, "notes_on_the_results": {"notes": ["The plasma frequency is 3.16 eV in the ab plane and 2.52 along c, with a root mean square of 2.96. On their own k-mesh, these sums have 0.64 states per eV and atom at the Fermi level.", "The resistivity times λ is 23.3 × 10⁻¹⁶ Ω m² in the ab plane and 33.9 along c, with a harmonic mean of 26.0."]}, "run_times": {"this_property": ["r²SCAN+rVV10 single point with band energies (6 atoms, 243 k-points, bands at 50 k-points): 16 s on 4 vCPUs (AMD EPYC).", "r²SCAN+rVV10 single point with band energies, 4 runs (6 atoms, 243 k-points): from 9 s (bands at 100 k-points) to 15 s (bands at 320 k-points) on 16 vCPUs (AMD EPYC), summing to 48 s.", "BoltzTraP2, band interpolation and Boltzmann transport, 3 runs (6 atoms, 5 bands): from 3 s (303 irreducible k-points) to 4 s (100 irreducible k-points) on 4 vCPUs, summing to 11 s.", "Together these used 15 vCPU-minutes."]}}